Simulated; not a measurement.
{"formula": "La3Mg4Ga4", "space_group": "Immm", "property": "orbital make-up of the electronic states", "method": {"name": "r²SCAN, with Löwdin's projections of the states", "program": "our DFT code", "known_error": "In our tests on 61 crystals, our DFT code and VASP agreed within 0.05 eV on a centre and 1 point on a share nine times in ten, but another choice of orbitals often changes a share by 10 to 60% of itself, and typically moves a centre by 0.1 eV, or by 0.3 for an early metal's d and 0.7 for a metal's p."}, "notes": ["Our DFT code projects the states on free atoms' orbitals, made orthogonal by Löwdin's method, and our own script averages over energy, so counts and shares are approximate.", "A shell's centre is the mean energy of the middle 80% of its filled states, over all its element's atoms, and its marks are the means around their 10% and 90% points. Its count includes its share of the bonds, so a formally empty shell has one too.", "Energies are from the Fermi level, and states are counted down to −12 eV, or −17 for La 5d, Ga 4s and Ga 4p. A shell may have gaps between its marks, so its centre is a mean and needn't be a level. Weight in a distant band can pull a mark far out, and the centre too.", "Densities of states are of both spins, and are converged to about 5%, except beside narrow peaks and in dips. Those at the Fermi level are averaged over about 0.1 eV, so beside a steep edge they take in its tail.", "The rest of the states lies in shells that aren't named, such as most elements' outer s, or in no orbital, as between the atoms. Most metals' empty p shells aren't projected on, so their neighbours' counts and shares take in part of that weight.", "The d shell of La is wide enough to take in part of the neighbours' states, so its weight in the filled states and at the Fermi level can be too high.", "The f shell of La is empty in the free atom, so its count is mixed in from other states, and its weight in the filled states and at the Fermi level depends much on the projection."], "values": {"filled_shells": {"La 5d": {"electrons_per_atom": 2.3, "centre_eV": -1.57, "lower_mark_eV": -5.5, "upper_mark_eV": -0.3}, "La 4f": {"electrons_per_atom": 0.1, "centre_eV": -0.99, "lower_mark_eV": -3.4, "upper_mark_eV": -0.2}, "Ga 4s": {"electrons_per_atom": 1.3, "centre_eV": -5.98, "lower_mark_eV": -7.1, "upper_mark_eV": -3.1}, "Ga 4p": {"electrons_per_atom": 2.9, "centre_eV": -1.47, "lower_mark_eV": -3.8, "upper_mark_eV": -0.3}}, "states_at_the_fermi_level_per_eV_per_atom": 0.32, "mean_states_per_eV_per_atom_in_ranges_from_the_fermi_level": {"−1.5 to 0 eV": 0.76, "−0.3 to 0 eV": 0.64, "0 to 0.3 eV": 0.23, "0 to 1.5 eV": 0.44}, "shares_at_the_fermi_level_percent": {"La 5d": 46, "Ga 4p": 39, "La 4f": 5, "Ga 4s": 2, "the rest": 8}, "states_at_the_fermi_level_per_eV_per_atom_of_its_element": {"La 5d": 0.54, "La 4f": 0.056, "Ga 4s": 0.014, "Ga 4p": 0.34}}, "structure": {"cell": {"a": 4.645, "b": 7.434, "c": 15.411}, "sites": [["La", "2a", 0, 0, 0], ["La", "4j", 0.5, 0, 0.3783], ["Mg", "8l", 0, 0.3047, 0.3284], ["Ga", "4h", 0, 0.1802, 0.5], ["Ga", "4i", 0, 0, 0.2177]], "relaxed_in": "r²SCAN", "starting_structure": "a calculated one from the Alexandria database"}, "ground_state": {"method": "r²SCAN", "program": "our DFT code", "energy_above_hull_meV_per_atom": 8, "magnetic_order": "none"}, "notes_on_the_results": {"notes": ["Within 1.5 eV of the Fermi level the density of states, per eV and atom and averaged over about 0.1 eV, is highest (1.08) at −0.60 eV. It stays above half of that from −1.28 to −0.12 eV. Within 1.5 eV of the Fermi level it is lowest (0.16) at +0.30 eV."]}, "run_times": {"this_property": ["Our DFT code, r²SCAN single point with density of states (11 atoms, 8×8×8 k-mesh, 15×15×15 k-mesh for the density of states): 63 s on 16 vCPUs (AMD EPYC)."]}}